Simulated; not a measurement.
{"formula": "CuCrSe2", "space_group": "R3m", "property": "lattice thermal conductivity", "of": {"temperature_K": 300}, "method": {"name": "the phonons' Boltzmann equation with three-phonon, four-phonon and isotope scattering but none by spins, and wave-like tunnelling between branches, on forces from r²SCAN", "program": "The DFT code, phono3py 4.13 and FourPhonon 1.3, with our own scripts for the force constants", "known_error": "In our test of r²SCAN near 300 K on 7 crystals with such strongly damped phonons, it was typically a factor of 1.4 from the measured value, and mostly too low. None of those was a metal or a magnet, or held hydrogen."}, "notes": ["The conductivity is a mean over directions, for the perfect lattice as it is at 0 K, whether or not that survives to this temperature.", "The forces are those of the antiferromagnetic state that was calculated, at 0 K. Heat that the spins carry is left out, and so is their scattering of phonons. That scattering would lower the lattice's part, above all where the spins are disordered. In our test at 300 K, MnF₂, MnO and MnTe, and NiO and Fe₂O₃ with a U, came out at 0.7 to 1.4 times their measured conductivities, but Cr₂O₃ at 3.4 times.", "The strongest bonds set the cubic forces' share, which says little of a loosely held atom.", "The carriers' medians are weighted by the heat that each mode carries, and that of the free path needn't be the product of the other two. These medians follow whichever modes still carry the heat, so more scattering can raise them.", "Branches are counted from the lowest at each wavevector.", "The phonons' mesh has 3,969 wavevectors, and a listed mode's share of the heat is that of all its equivalent wavevectors together. The modes nearest Γ also stand for the longer waves that the mesh misses, so their shares, and those of the lowest frequencies, depend on the mesh.", "Tunnelling between branches is in the conductivity, and is left out of the shares of the heat and of the medians.", "The grains' walls are taken to scatter every phonon. The values by axis within one grain have the bulk crystal's tunnelling.", "An element's sites are numbered in the order in which the structure lists them.", "The heat capacity and the diffusivity too are the vibrations' alone.", "Wavevectors q are in the reciprocal axes of the conventional cell.", "The remaining notes are on the crystal's structure and ground state.", "r²SCAN can choose the wrong magnetic order, or give one to a crystal that really has none."], "caution": "Some of these results are doubtful; see the notes after them.", "structure": {"cell": {"a": 3.725, "c": 19.067}, "sites": [["Cu", "3a", 0, 0, 0], ["Cr", "3a", 0, 0, 0.1434], ["Se", "3a", 0, 0, 0.397], ["Se", "3a", 0, 0, 0.8783]], "relaxed_in": "r²SCAN", "starting_structure": "a measured one from the Crystallography Open Database"}, "values": {"conductivity_W_per_m_K": 2.9, "conductivity_by_axis_W_per_m_K": {"a": 3.1, "b": 3.1, "c": 2.4}, "isotopically_pure_conductivity_W_per_m_K": 2.9, "conductivity_in_100_nm_grains_W_per_m_K": 1.8, "conductivity_by_axis_within_one_100_nm_grain_W_per_m_K": {"a": 1.9, "b": 1.9, "c": 1.4}, "frequency_below_which_heat_is_carried_in_100_nm_grains_cm-1": {"50%": 50, "90%": 139}, "percent_of_heat_by_the_lowest_three_branches_in_100_nm_grains": 73, "lattice_thermal_diffusivity_mm2_per_s": 1.4, "isochoric_heat_capacity_MJ_per_m3_K": 2.05, "heat_carriers": {"median_free_path_nm": 54, "median_speed_km_per_s": 2.4, "median_lifetime_ps": 21, "percent_of_heat_capacity_that_carries_half_the_heat": 0.4}, "frequency_below_which_heat_is_carried_cm-1": {"50%": 36, "90%": 117}, "percent_of_heat_by_frequency_cm-1": {"0 to 20": 19, "20 to 40": 39, "40 to 60": 16, "60 to 80": 7, "80 to 100": 4, "100 to 120": 6, "120 to 140": 3, "140 to 160": 1, "160 to 180": 1, "over 180": 5}, "percent_of_heat_by_branch": {"1": 23, "2": 38, "3": 23, "4": 5, "5": 5, "6": 1, "7 to 12": 5}, "modes_that_carry_the_most_heat": [{"branch": 2, "at": "q = (1/21, 0, 0)", "equivalent_wavevectors": 6, "frequency_cm-1": 12, "speed_km_per_s": 2.5, "lifetime_ps": 250, "percent_of_heat": 7.5}, {"branch": 3, "at": "q = (1/21, 0, 0)", "equivalent_wavevectors": 6, "frequency_cm-1": 23, "speed_km_per_s": 4.6, "lifetime_ps": 67, "percent_of_heat": 6.7}, {"branch": 2, "at": "q = (1/21, 0, 1/3)", "equivalent_wavevectors": 6, "frequency_cm-1": 20, "speed_km_per_s": 2.7, "lifetime_ps": 93, "percent_of_heat": 3.3}, {"branch": 2, "at": "q = (0, 1/21, 1/3)", "equivalent_wavevectors": 6, "frequency_cm-1": 21, "speed_km_per_s": 2.7, "lifetime_ps": 87, "percent_of_heat": 3.1}, {"branch": 1, "at": "q = (1/21, 0, 1/3)", "equivalent_wavevectors": 6, "frequency_cm-1": 19, "speed_km_per_s": 2.5, "lifetime_ps": 92, "percent_of_heat": 2.8}, {"branch": 3, "at": "q = (1/21, 0, 1/3)", "equivalent_wavevectors": 6, "frequency_cm-1": 36, "speed_km_per_s": 4.7, "lifetime_ps": 23, "percent_of_heat": 2.5}, {"branch": 3, "at": "q = (0, 1/21, 1/3)", "equivalent_wavevectors": 6, "frequency_cm-1": 37, "speed_km_per_s": 4.7, "lifetime_ps": 22, "percent_of_heat": 2.5}, {"branch": 1, "at": "q = (1/21, 0, 0)", "equivalent_wavevectors": 6, "frequency_cm-1": 11, "speed_km_per_s": 2.4, "lifetime_ps": 90, "percent_of_heat": 2.4}], "heat_capacity_weighted_anharmonic_linewidth_percent_of_frequency": 4.9, "cubic_forces_at_classical_thermal_displacements_percent_of_harmonic": 21, "four_phonon_percent_of_heat_carrying_phonons_scattering": 12, "tunnelling_percent_of_conductivity": 5}, "ground_state": {"method": "r²SCAN", "program": "dft", "energy_above_hull_meV_per_atom": 37, "magnetic_order": "antiferromagnetic"}, "notes_on_the_results": {"notes": ["The force constants were fitted to the forces in 108 randomly displaced supercells, without the long-range forces of Born charges, which couldn't be calculated.", "The conductivity would be 13% higher without four-phonon scattering, and 1% lower in the relaxation-time approximation.", "Our own correction for the longest sound waves, which phono3py's mesh samples poorly, gives 14% of the conductivity.", "Tunnelling isn't calculated again for the mean values without four-phonon scattering, with one isotope of each element and in grains, but is held at 0.13 W/(m K).", "By the fitted force constants, the lowest optical mode at Γ is 78 cm⁻¹, moving the atoms mostly perpendicular to c, with 59% of its kinetic energy on Cu, 27% on Se (26% on Se2) and 14% on Cr; and the lowest mode of the waves that double the cell, at q = (0, 0, 3/2), is 40 cm⁻¹, moving the atoms mostly perpendicular to c, with 55% of its kinetic energy on Se (29% on Se1 and 26% on Se2), 26% on Cu and 20% on Cr.", "At 300 K its phonons are strongly damped. Heat then also shifts their frequencies, which is left out, and can change the value by a third or more.", "A separate calculation of its harmonic spectrum, by frozen waves, found no imaginary mode at its own wavevectors.", "The remaining notes are on the crystal's structure and ground state.", "Learned potentials relaxed some other structures of this formula and put them higher, and DFT didn't calculate them, so one may still be lower.", "Without a U, the gap in r²SCAN of a compound with moments on an open d shell can be several times too narrow."]}, "run_times": {"this_property": ["Drawing of randomly displaced supercells: 1 s on 4 vCPUs (Intel Xeon).", "r²SCAN single point, 112 runs (spin-polarised): from 31 s (24 atoms, 32 k-points) to 2.4 min (40 atoms, 72 k-points) on 16 vCPUs (AMD EPYC), summing to 1.9 h.", "PBEsol+U single point, 13 runs (8 atoms, spin-polarised): from 5 s (49 k-points, light settings) to 20 s (675 k-points) on 4 vCPUs (AMD EPYC), summing to 2.1 min.", "PBEsol+U search for the lowest filling of the orbitals, 2 runs (8 atoms, 16 k-points, spin-polarised, light settings): 3 to 7 s each on 4 vCPUs (AMD EPYC).", "PBEsol+U relaxation (8 atoms, 256 k-points, spin-polarised, 5 steps): 14 s on 16 vCPUs (AMD EPYC).", "PBEsol+U single point with band energies, 2 runs (8 atoms, 675 k-points, spin-polarised): 20 s (bands at 160 k-points) and 43 s (bands at 527 k-points) on 16 vCPUs (AMD EPYC).", "PBEsol+U single point with band energies (8 atoms, 675 k-points, bands at 18 k-points, spin-polarised): 21 s on 4 vCPUs (AMD EPYC).", "phono3py and FourPhonon, phonon Boltzmann transport with three-phonon scattering and randomly sampled four-phonon processes, after a fit of force constants to given forces (4 atoms, 3,969 three-phonon q-points): 3.1 min on 16 vCPUs (Intel Xeon).", "Together these used 31 vCPU-hours."]}}